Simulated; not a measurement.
{"formula": "Sr2Sn2AsP", "space_group": "P4mm", "property": "plasma frequency and Fermi velocity", "method": {"name": "r²SCAN+rVV10", "program": "The DFT code and BoltzTraP2 26.3.1", "known_error": "In our tests on 28 metals, its plasma frequencies missed the measured ones by 13% in the median and were mostly too high, most of all in the magnets Fe and FeSn, at 1.7 and 2.6 times the measured."}, "notes": ["BoltzTraP2 interpolated the bands from 288 irreducible k-points. The sums over the Fermi surface are at 300 K, without spin–orbit coupling. The plasma frequency is Drude's, unscreened. All electrons are taken to have one mean free path λ, which isn't calculated. Correlations that make electrons heavier are left out."], "values": {"plasma_frequency_eV": 4.08, "rms_fermi_velocity_1e5_m_per_s": 8.07, "resistivity_times_mean_free_path_1e-16_ohm_m2": 26.8, "lowest_plasma_frequency_eV": 1.89, "highest_plasma_frequency_eV": 4.82, "resistivity_times_mean_free_path_along_best_axis_1e-16_ohm_m2": 20.3, "resistivity_times_mean_free_path_along_worst_axis_1e-16_ohm_m2": 75.9}, "structure": {"cell": {"a": 4.392, "c": 9.026}, "sites": [["Sr", "1a", 0, 0, 0], ["Sr", "1b", 0.5, 0.5, 0.3376], ["Sn", "1a", 0, 0, 0.6244], ["Sn", "1b", 0.5, 0.5, 0.7243], ["As", "1a", 0, 0, 0.3429], ["P", "1b", 0.5, 0.5, 0.9972]], "relaxed_in": "r²SCAN+rVV10", "starting_structure": "a calculated one from the Open Quantum Materials Database"}, "ground_state": {"method": "r²SCAN+rVV10", "program": "dft", "energy_above_hull_meV_per_atom": 3, "magnetic_order": "none"}, "notes_on_the_results": {"notes": ["The plasma frequency is 4.82 eV in the ab plane and 1.89 along c, with a root mean square of 4.08. On their own k-mesh, these sums have 0.28 states per eV and atom at the Fermi level.", "The resistivity times λ is 20.3 × 10⁻¹⁶ Ω m² in the ab plane and 75.9 along c, with a harmonic mean of 26.8."]}, "run_times": {"this_property": ["r²SCAN+rVV10 single point with band energies (6 atoms, 294 k-points, bands at 56 k-points): 19 s on 4 vCPUs (AMD EPYC).", "r²SCAN+rVV10 single point with band energies, 4 runs (6 atoms, 294 k-points): from 7 s (bands at 126 k-points) to 12 s (bands at 320 k-points) on 16 vCPUs (AMD EPYC), summing to 41 s.", "BoltzTraP2, band interpolation and Boltzmann transport, 3 runs (6 atoms, 2 bands): from 4 s (56 irreducible k-points) to 4 s (288 irreducible k-points) on 4 vCPUs (AMD EPYC), summing to 12 s.", "Together these used 13 vCPU-minutes."]}}